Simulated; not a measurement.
{"formula": "LaZn4", "space_group": "I4/mmm", "property": "relaxed structure and formation energy", "method": {"name": "r²SCAN", "program": "dft", "known_error": "On alloys and other crystals with few anions or none in our tests, it missed measured formation enthalpies by 0.05 eV per atom and volumes by 1.5% on average. Its competing phases and elements may have used any of our builds. Put on one zero, their energies agreed within 0.13 meV per atom in nine of ten, but about one magnetic run in fifty ended in another state."}, "notes": ["A learned potential took the relaxation's first steps, and DFT finished it. No distortion of lower symmetry was looked for, except any that an order of spins or orbitals brings, so the crystal may be unstable against one.", "The hull is built from a list of measured and predicted phases of these elements, in the same method. Most of those were relaxed by a learned potential and then loosely by DFT, which in a few left the potential's cell as it was.", "The states at the Fermi level are averaged over about 0.1 eV.", "A label such as Zn1 counts that element's sites, in the structure's order.", "The formation energy is relative to double hcp La and hcp Zn."], "values": {"formation_energy_eV_per_atom": -0.366, "energy_above_hull_meV_per_atom": 7, "cohesive_energy_eV_per_atom": 2.33, "band_gap_eV": 0.0, "states_at_fermi_level_per_eV_per_atom": 0.67, "unenhanced_sommerfeld_coefficient_mJ_per_K2_per_mol_of_atoms": 1.57, "density_g_per_cm3": 6.87, "volume_Å3_per_atom": 19.37, "magnetic_order": "none", "dimensions_of_bonding": 3, "is_polar": false, "nearest_neighbours_Å": {"Zn–Zn": 2.46, "La–Zn": 3.32}, "neighbours": {"La": "16 Zn (8 at 3.32 and 8 at 3.35 Å)", "Zn1": "8 Zn (4 at 2.54 and 4 at 3.09 Å) and 4 La at 3.35 Å", "Zn2": "5 Zn (1 at 2.46 and 4 at 2.54 Å) and 4 La at 3.32 Å"}, "lowest_mixture_of_other_formulas": [{"formula": "LaZn5", "space_group": "P6/mmm", "share_of_atoms": 0.8, "formation_energy_eV_per_atom": -0.347, "structure_is_from": "the Materials Project"}, {"formula": "LaZn2", "space_group": "Imma", "share_of_atoms": 0.2, "formation_energy_eV_per_atom": -0.4, "structure_is_from": "the Materials Project"}], "energy_above_that_mixture_meV_per_atom": -8}, "measured": ["Measured at 296 K, in space group Cmcm: a = 6.340 Å, b = 10.312 Å and c = 6.122 Å (Oshchapovsky et al., Acta Crystallographica C, 2012; COD 2018489). The relaxed volume is 3.2% smaller. The relaxed crystal is more symmetric than the measured one: its cell's shape differs by strains of up to 2.0%, and its atoms are displaced by up to 0.21 Å. The measured crystal has twice as many atoms in its primitive cell.", "The measured enthalpy of formation is −0.336 ± 0.031 eV per atom, at 298 K, by solution calorimetry in tin, for the crystal whose published structure has space group Cmcm (quoted by Berche et al., The Open Thermodynamics Journal, 2009).", "A measured enthalpy of formation is usually for about 298 K, and from the elements in their standard states. It includes zero-point motion and the heat that the compound and its elements take up from 0 K, which a calculated formation energy leaves out.", "Measured on LaZn4 (Cmcm): formation enthalpy -162 kJ/mol (powder, 298 K, solution calorimetry in liquid tin).", "Measured on LaZn4 (Cmcm): formation enthalpy -162 kJ/mol (give or take 0.031, at 298 K, by solution calorimetry in tin).", "Measured on LaZn4 (Cmcm): volume 20.01 Å³/atom (296 K, diffraction)."], "structure": {"cell": {"a": 4.367, "c": 10.155}, "sites": [["La", "2a", 0, 0, 0], ["Zn", "4d", 0, 0.5, 0.25], ["Zn", "4e", 0, 0, 0.3787]], "relaxed_in": "r²SCAN", "before_relaxation": {"source": "a calculated one from the Alexandria database", "space_group": "I4/mmm", "cell": {"a": 4.394, "c": 10.292}, "sites": [["La", "2a", 0, 0, 0], ["Zn", "4d", 0, 0.5, 0.25], ["Zn", "4e", 0, 0, 0.3801]]}}, "notes_on_the_results": {"notes": ["The crystal lies 7 meV per atom above another structure of this formula, a measured one (COD 2018489) in space group Cmcm. That structure has a formation energy of −0.372 eV per atom and 19.3 Å³ per atom, and is listed with 10 atoms in its primitive cell. On its own mesh of k-points, that structure's gap is zero in r²SCAN.", "No lower state came from starting with parallel or opposed spins."]}, "run_times": {"relaxation_and_ground_state": ["The learned potential PET-MAD, first guess at the structure, which DFT may not use (5 atoms): 14 s on 4 vCPUs (AMD EPYC).", "r²SCAN single point, 11 runs: from 6 s (5 atoms, 400 k-points, light settings) to 17 s (10 atoms, 216 k-points, spin-polarised, light settings) on 4 vCPUs (AMD EPYC), summing to 1.7 min.", "r²SCAN single point (10 atoms, 256 k-points, spin-polarised, light settings): 10 s on 16 vCPUs (AMD EPYC).", "r²SCAN relaxation, 2 runs (5 atoms): 11 s (400 k-points, 6 steps) and 18 s (972 k-points, 5 steps) on 4 vCPUs (AMD EPYC).", "r²SCAN single point with band energies (5 atoms, 512 k-points, bands at 199 k-points): 14 s on 4 vCPUs (AMD EPYC).", "Together these used 13 vCPU-minutes."]}}